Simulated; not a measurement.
{"material": "HfNi₂Si₂ on SiGe(110)", "family": "metallic compounds on silicon and germanium", "design": {"semiconductor": "SiGe", "face": "(110)", "contact": "HfNi2Si2"}, "name": "HfNi₂Si₂ on SiGe(110)", "semiconductor": "SiGe", "semiconductor_face": "(110)", "contact": "HfNi2Si2", "contact_structure": "relaxed from COD 1539240", "contact_space_group": "I4/mmm", "spin": "none, so any magnetic order is left out", "terminating_element": null, "segregated_element": null, "method": "Periodic cells of alternating semiconductor and contact, each with two interfaces and its own orientation of the contact, which takes the strain. The learned potential PET-MAD chose each cell's endings and arrangement. Our DFT code then relaxed all but the semiconductor's middle in r²SCAN (PAW, 480 eV). A barrier joins r²SCAN's Fermi level to the bulk's HSE06 band edges through the electrostatic potential in that middle, with spin–orbit coupling in the valence edge. It and the interface energy are means of the cell's two interfaces. The interface energy is against the bulk semiconductor and the strained contact, whose strain energy is the learned potential's, at the chemical potentials given, which are in the middle of any range that is left free, and against the pure element for any added atoms. That with no reservoir has each cell at the potentials that favour it least, of those that the two crystals allow. A relaxation has settled once its forces are under 0.12 eV/Å and the next step promises under 0.03 eV, or once they are under 0.35 eV/Å and two steps have gained under 0.03 eV.", "check_against_measurements": {"summary": "This method failed its comparison with measurements on such contacts. Against published barriers of 12 compound contacts on Si and Ge, half of them sputtered nitrides and most with one reading, it was 0.30 eV off (root mean square). The difference between two contacts was 0.36 eV off, which is worse than the 0.26 eV of predicting none, and had the right sign in only 7 of 18 pairs that differ by 0.2 eV or more. Three of the nitrides, including the worst miss, had an amorphous layer at the interface, which the calculation lacks, but it fails without them too. SiGe and interface energies are unchecked. So these values are this method's, and aren't known to be a real contact's.", "properties": {}}, "notes": ["every interface is clean and at 0 K; the search lets the outer 3 to 4 Å of each crystal mix, which for a reactive metal can take up most or all of the contact, as that may be only 11 Å thick", "the search is short and can miss the lowest arrangement, and the barriers have no image lowering or band bending", "the k-mesh is shifted to leave out the zone's centre, so states at a band's very edge aren't sampled; a negative barrier means that the Fermi level lies in the band, and its size is rough", "VASP supplied the band edges' small steps from the k-mesh to the true extrema, and the spin–orbit shift", "SiGe is an ordered crystal, which stands for the alloy with equal parts"], "electron_barrier_eV": 0.65, "hole_barrier_eV": 0.39, "hse06_band_gap_eV": 1.03, "interface_energy_J_per_m2": 1.33, "interface_energy_with_no_reservoir_J_per_m2": 1.56, "values_are": "means over the cells", "cells_without_a_result": 0, "barrier_standard_error_eV": 0.07, "barrier_standard_error_is": "from the 0.14 eV by which such a contact's cells usually scatter", "chemical_potentials_against_the_elements_eV": {"Si": 0.01, "Ge": 0.01, "Hf": -1.96, "Ni": -0.97}, "cells": [{"contact_face": "(112)", "contact_strains_percent": [1.1, -0.7], "area_angstrom2": 87.0, "formula": "Ge53Hf18Ni36Si87", "electron_barrier_eV": 0.75, "hole_barrier_eV": 0.29, "interface_energy_J_per_m2": 1.31, "k_mesh": [6, 2, 1], "largest_force_eV_per_angstrom": 0.042, "relaxation_settled": true, "thickest_mixed_layer_angstrom": 0.0, "contact_atoms": 89, "contact_atoms_over_3.6_angstrom_from_the_semiconductors": 59, "structure_from_the_learned_potential": {"lattice_angstrom": [[0.0, 5.545, 0.0], [-15.682, 0.0, 0.0], [1.484, 2.533, 39.69]], "species": ["Ni", "Ni", "Ni", "Ni", "Ni", "Ni", "Hf", "Hf", "Hf", "Si", "Si", "Si", "Si", "Si", "Si", "Hf", "Hf", "Hf", "Ni", "Ni", "Ni", "Ni", "Ni", "Ni", "Si", "Si", "Si", "Si", "Si", "Si", "Si", "Ge", "Ge", "Ge", "Ge", "Ge", "Ge", "Ge", "Si", "Si", "Ge", "Si", "Si", "Si", "Si", "Si", "Si", "Ge", "Ge", "Ge", "Ge", "Si", "Si", "Si", "Si", "Ge", "Ge", "Ge", "Ge", "Si", "Si", "Si", "Si", "Ge", "Ge", "Ge", "Ge", "Si", "Si", "Si", "Si", "Ge", "Ge", "Ge", "Ge", "Si", "Si", "Si", "Si", "Ge", "Ge", "Ge", "Ge", "Si", "Si", "Si", "Si", "Ge", "Ge", "Ge", "Ge", "Si", "Si", "Si", "Si", "Ge", "Ge", "Ge", "Ge", "Si", "Si", "Si", "Si", "Ge", "Ge", "Ge", "Ge", "Si", "Ge", "Si", "Ge", "Si", "Ge", "Ge", "Si", "Ge", "Si", "Ge", "Ge", "Si", "Ge", "Si", "Si", "Si", "Ge", "Ge", "Si", "Si", "Ge", "Ge", "Ge", "Si", "Si", "Si", "Ni", "Ni", "Ni", "Ni", "Ni", "Ni", "Hf", "Hf", "Hf", "Si", "Si", "Si", "Si", "Si", "Si", "Hf", "Hf", "Hf", "Ni", "Ni", "Ni", "Ni", "Ni", "Ni", "Si", "Si", "Si", "Si", "Si", "Si", "Hf", "Hf", "Hf", "Ni", "Ni", "Ni", "Ni", "Ni", "Ni", "Si", "Si", "Si", "Si", "Si", "Si", "Hf", "Hf", "Hf", "Ni", "Ni", "Ni", "Ni", "Ni", "Ni", "Si", "Si", "Si", "Si", "Si", "Si"], "cartesian_positions_angstrom": [[-7.171, 3.066, -16.361], [-9.813, 3.056, -16.356], [-4.572, 3.063, -16.371], [-1.941, 3.056, -16.369], [-12.405, 3.079, -16.348], [-15.035, 3.083, -16.349], [-8.487, 0.32, -16.365], [-3.267, 0.322, -16.38], [-13.719, 0.318, -16.366], [-5.874, 1.31, -15.818], [-11.13, 1.333, -15.728], [-0.626, 1.334, -15.738], [-8.491, 3.53, -14.613], [-3.26, 3.532, -14.621], [-13.72, 3.509, -14.601], [-0.669, 4.551, -14.202], [-11.089, 4.548, -14.194], [-5.874, 4.542, -14.134], [-7.122, 1.804, -14.019], [-4.625, 1.808, -14.022], [-9.782, 1.784, -13.976], [-1.969, 1.786, -13.981], [-14.986, 1.745, -13.919], [-12.458, 1.744, -13.913], [-8.453, 5.615, -13.46], [-3.297, 5.615, -13.465], [-13.722, 5.511, -13.307], [-5.872, 2.544, -12.133], [-9.871, 2.763, -11.983], [-1.882, 2.764, -11.987], [-13.711, 2.407, -11.854], [-11.984, 4.117, -11.648], [-15.441, 4.11, -11.653], [-3.916, 4.12, -11.65], [-7.83, 4.115, -11.649], [-9.852, 1.405, -9.915], [-1.896, 1.405, -9.918], [-5.874, 1.446, -9.922], [-7.838, 5.612, -9.793], [-3.912, 5.614, -9.792], [-13.716, 1.303, -9.738], [-15.664, 5.502, -9.73], [-11.77, 5.504, -9.724], [-9.787, 2.752, -7.894], [-5.877, 2.812, -7.919], [-1.966, 2.751, -7.896], [-13.719, 2.767, -7.84], [-7.846, 4.192, -7.853], [-3.904, 4.191, -7.854], [-0.012, 4.132, -7.79], [-11.739, 4.13, -7.787], [-11.751, 0.005, -5.864], [-7.833, 0.005, -5.878], [-3.925, 0.005, -5.879], [-0.008, 0.005, -5.865], [-13.719, 1.381, -5.88], [-9.787, 1.392, -5.899], [-5.877, 1.412, -5.926], [-1.968, 1.393, -5.9], [-9.802, 2.772, -3.921], [-5.881, 2.772, -3.921], [-1.96, 2.772, -3.921], [-13.722, 2.772, -3.921], [-11.762, 4.158, -3.921], [-7.841, 4.158, -3.921], [-3.921, 4.158, -3.921], [0.0, 4.158, -3.921], [-7.841, 0.0, -1.96], [-3.921, 0.0, -1.96], [0.0, 0.0, -1.96], [-11.762, 0.0, -1.96], [-9.802, 1.386, -1.96], [-5.881, 1.386, -1.96], [-1.96, 1.386, -1.96], [-13.722, 1.386, -1.96], [-5.881, 2.772, 0.0], [-1.96, 2.772, 0.0], [-13.722, 2.772, 0.0], [-9.802, 2.772, 0.0], [-7.841, 4.158, 0.0], [-3.921, 4.158, 0.0], [0.0, 4.158, 0.0], [-11.762, 4.158, 0.0], [-3.921, 0.0, 1.96], [0.0, 0.0, 1.96], [-11.762, 0.0, 1.96], [-7.841, 0.0, 1.96], [-5.881, 1.386, 1.96], [-1.96, 1.386, 1.96], [-13.722, 1.386, 1.96], [-9.802, 1.386, 1.96], [-1.96, 2.772, 3.921], [-13.722, 2.772, 3.921], [-9.802, 2.772, 3.921], [-5.881, 2.772, 3.921], [-3.921, 4.158, 3.921], [0.0, 4.158, 3.921], [-11.762, 4.158, 3.921], [-7.841, 4.158, 3.921], [0.006, -0.001, 5.886], [-11.761, -0.024, 5.922], [-7.856, -0.017, 5.912], [-3.931, 0.005, 5.875], [-1.958, 1.383, 5.861], [-13.715, 1.38, 5.881], [-9.807, 1.383, 5.881], [-5.897, 1.38, 5.878], [-1.959, 2.806, 7.782], [-3.939, 4.163, 7.833], [-5.9, 2.774, 7.829], [-15.674, 4.177, 7.865], [-13.735, 2.753, 7.849], [-7.852, 4.149, 7.905], [-11.772, 4.124, 7.912], [-9.807, 2.725, 7.872], [-1.97, 1.404, 9.69], [-3.928, 0.067, 9.746], [-9.811, 1.259, 9.777], [-5.877, 1.431, 9.801], [-0.032, 0.024, 9.836], [-13.74, 1.392, 9.821], [-11.822, 5.494, 9.914], [-7.783, 5.509, 9.918], [-2.055, 2.744, 11.631], [-9.838, 2.792, 11.662], [-3.824, 4.36, 11.765], [-13.852, 2.789, 11.786], [-5.674, 2.787, 11.795], [-0.13, 4.225, 11.842], [-7.765, 4.248, 12.017], [-11.874, 4.338, 12.067], [-4.447, 1.422, 13.422], [-14.783, 1.384, 13.476], [-9.623, 1.347, 13.565], [-3.165, 5.201, 13.951], [-0.411, 5.197, 13.985], [-8.295, 5.174, 14.093], [-13.474, 5.189, 14.094], [-5.73, 5.222, 14.114], [-10.957, 5.17, 14.106], [-12.219, 2.421, 14.218], [-1.78, 2.43, 14.223], [-7.027, 2.418, 14.261], [-4.408, 3.448, 14.649], [-14.833, 3.445, 14.649], [-9.619, 3.433, 14.708], [-1.792, 0.077, 15.732], [-7.01, 0.087, 15.881], [-12.235, 0.097, 15.888], [-4.4, 1.087, 16.42], [-14.845, 1.088, 16.417], [-9.628, 1.09, 16.451], [-3.079, 3.89, 16.393], [-0.482, 3.9, 16.393], [-5.706, 3.872, 16.429], [-13.535, 3.882, 16.425], [-10.938, 3.892, 16.451], [-8.304, 3.891, 16.456], [-1.778, 2.095, 16.939], [-7.01, 2.105, 16.996], [-12.238, 2.116, 16.984], [-4.382, 4.364, 18.175], [-9.623, 4.371, 18.212], [-14.86, 4.372, 18.175], [-7.004, 5.38, 18.733], [-12.242, 5.389, 18.734], [-1.781, 5.381, 18.685], [-3.084, 2.594, 18.704], [-8.321, 2.609, 18.745], [-13.555, 2.617, 18.732], [-5.685, 2.608, 18.735], [-10.927, 2.612, 18.743], [-0.472, 2.602, 18.703], [-4.389, 0.842, 19.261], [-9.624, 0.851, 19.286], [-14.853, 0.849, 19.261], [-7.002, 3.095, 20.495], [-12.242, 3.105, 20.496], [-1.779, 3.098, 20.467], [-9.627, 4.112, 21.055], [-14.849, 4.113, 21.033], [-4.391, 4.099, 21.021], [-5.7, 1.327, 21.023], [-10.939, 1.347, 21.038], [-0.478, 1.341, 21.02], [-8.306, 1.34, 21.04], [-13.541, 1.342, 21.024], [-3.075, 1.333, 21.018], [-7.009, 5.119, 21.574], [-12.239, 5.128, 21.58], [-1.774, 5.119, 21.553], [-9.619, 1.85, 22.786], [-14.853, 1.852, 22.774], [-4.389, 1.824, 22.778]]}, "structure_relaxed_in_r2scan": {"lattice_angstrom": [[0.0, 5.545, 0.0], [-15.682, 0.0, 0.0], [1.484, 2.552, 39.626]], "species": ["Ni", "Ni", "Ni", "Ni", "Ni", "Ni", "Hf", "Hf", "Hf", "Si", "Si", "Si", "Si", "Si", "Si", "Hf", "Hf", "Hf", "Ni", "Ni", "Ni", "Ni", "Ni", "Ni", "Si", "Si", "Si", "Si", "Si", "Si", "Si", "Ge", "Ge", "Ge", "Ge", "Ge", "Ge", "Ge", "Si", "Si", "Ge", "Si", "Si", "Si", "Si", "Si", "Si", "Ge", "Ge", "Ge", "Ge", "Si", "Si", "Si", "Si", "Ge", "Ge", "Ge", "Ge", "Si", "Si", "Si", "Si", "Ge", "Ge", "Ge", "Ge", "Si", "Si", "Si", "Si", "Ge", "Ge", "Ge", "Ge", "Si", "Si", "Si", "Si", "Ge", "Ge", "Ge", "Ge", "Si", "Si", "Si", "Si", "Ge", "Ge", "Ge", "Ge", "Si", "Si", "Si", "Si", "Ge", "Ge", "Ge", "Ge", "Si", "Si", "Si", "Si", "Ge", "Ge", "Ge", "Ge", "Si", "Ge", "Si", "Ge", "Si", "Ge", "Ge", "Si", "Ge", "Si", "Ge", "Ge", "Si", "Ge", "Si", "Si", "Si", "Ge", "Ge", "Si", "Si", "Ge", "Ge", "Ge", "Si", "Si", "Si", "Ni", "Ni", "Ni", "Ni", "Ni", "Ni", "Hf", "Hf", "Hf", "Si", "Si", "Si", "Si", "Si", "Si", "Hf", "Hf", "Hf", "Ni", "Ni", "Ni", "Ni", "Ni", "Ni", "Si", "Si", "Si", "Si", "Si", "Si", "Hf", "Hf", "Hf", "Ni", "Ni", "Ni", "Ni", "Ni", "Ni", "Si", "Si", "Si", "Si", "Si", "Si", "Hf", "Hf", "Hf", "Ni", "Ni", "Ni", "Ni", "Ni", "Ni", "Si", "Si", "Si", "Si", "Si", "Si"], "cartesian_positions_angstrom": [[-7.161, 3.049, -16.335], [-9.828, 3.027, -16.33], [-4.589, 3.044, -16.353], [-1.93, 3.029, -16.345], [-12.392, 3.048, -16.317], [-15.051, 3.054, -16.32], [-8.48, 0.306, -16.321], [-3.268, 0.312, -16.335], [-13.722, 0.294, -16.34], [-5.877, 1.294, -15.798], [-11.134, 1.308, -15.7], [-0.622, 1.311, -15.712], [-8.494, 3.511, -14.608], [-3.26, 3.514, -14.622], [-13.722, 3.497, -14.596], [-0.651, 4.509, -14.192], [-11.105, 4.506, -14.18], [-5.875, 4.528, -14.124], [-7.126, 1.804, -14.006], [-4.627, 1.812, -14.011], [-9.782, 1.781, -13.96], [-1.971, 1.784, -13.969], [-14.971, 1.744, -13.899], [-12.479, 1.741, -13.899], [-8.455, 5.62, -13.466], [-3.303, 5.624, -13.48], [-13.723, 5.492, -13.342], [-5.873, 2.539, -12.138], [-9.873, 2.757, -11.971], [-1.872, 2.763, -11.981], [-13.713, 2.404, -11.859], [-11.998, 4.106, -11.622], [-15.427, 4.11, -11.628], [-3.9, 4.114, -11.657], [-7.848, 4.11, -11.651], [-9.868, 1.41, -9.904], [-1.879, 1.415, -9.911], [-5.874, 1.47, -9.917], [-7.834, 5.624, -9.799], [-3.913, 5.627, -9.804], [-13.715, 1.311, -9.73], [-15.654, 5.5, -9.708], [-11.778, 5.499, -9.704], [-9.791, 2.76, -7.887], [-5.876, 2.838, -7.921], [-1.962, 2.761, -7.89], [-13.718, 2.775, -7.83], [-7.853, 4.203, -7.854], [-3.899, 4.205, -7.858], [-0.011, 4.131, -7.775], [-11.742, 4.129, -7.772], [-11.75, 0.009, -5.86], [-7.832, 0.009, -5.878], [-3.924, 0.009, -5.88], [-0.008, 0.009, -5.86], [-13.72, 1.38, -5.878], [-9.786, 1.393, -5.897], [-5.878, 1.418, -5.933], [-1.971, 1.394, -5.898], [-9.802, 2.772, -3.921], [-5.881, 2.772, -3.921], [-1.96, 2.772, -3.921], [-13.722, 2.772, -3.921], [-11.762, 4.158, -3.921], [-7.841, 4.158, -3.921], [-3.921, 4.158, -3.921], [0.0, 4.158, -3.921], [-7.841, 0.0, -1.96], [-3.921, 0.0, -1.96], [0.0, 0.0, -1.96], [-11.762, 0.0, -1.96], [-9.802, 1.386, -1.96], [-5.881, 1.386, -1.96], [-1.96, 1.386, -1.96], [-13.722, 1.386, -1.96], [-5.881, 2.772, 0.0], [-1.96, 2.772, 0.0], [-13.722, 2.772, 0.0], [-9.802, 2.772, 0.0], [-7.841, 4.158, 0.0], [-3.921, 4.158, 0.0], [0.0, 4.158, 0.0], [-11.762, 4.158, 0.0], [-3.921, 0.0, 1.96], [0.0, 0.0, 1.96], [-11.762, 0.0, 1.96], [-7.841, 0.0, 1.96], [-5.881, 1.386, 1.96], [-1.96, 1.386, 1.96], [-13.722, 1.386, 1.96], [-9.802, 1.386, 1.96], [-1.96, 2.772, 3.921], [-13.722, 2.772, 3.921], [-9.802, 2.772, 3.921], [-5.881, 2.772, 3.921], [-3.921, 4.158, 3.921], [0.0, 4.158, 3.921], [-11.762, 4.158, 3.921], [-7.841, 4.158, 3.921], [0.005, 0.0, 5.884], [-11.758, -0.027, 5.926], [-7.857, -0.018, 5.913], [-3.93, 0.005, 5.876], [-1.96, 1.383, 5.863], [-13.716, 1.376, 5.879], [-9.808, 1.379, 5.882], [-5.897, 1.376, 5.874], [-1.959, 2.812, 7.779], [-3.935, 4.162, 7.833], [-5.892, 2.773, 7.818], [-15.676, 4.174, 7.859], [-13.736, 2.748, 7.841], [-7.849, 4.133, 7.903], [-11.77, 4.104, 7.914], [-9.802, 2.707, 7.878], [-1.972, 1.42, 9.69], [-3.926, 0.071, 9.744], [-9.813, 1.238, 9.804], [-5.879, 1.426, 9.785], [-0.034, 0.033, 9.82], [-13.733, 1.386, 9.812], [-11.827, 5.47, 9.911], [-7.771, 5.49, 9.911], [-2.046, 2.754, 11.632], [-9.824, 2.8, 11.679], [-3.835, 4.364, 11.775], [-13.87, 2.782, 11.766], [-5.654, 2.778, 11.764], [-0.126, 4.239, 11.832], [-7.736, 4.238, 12.032], [-11.889, 4.338, 12.094], [-4.467, 1.433, 13.46], [-14.769, 1.382, 13.502], [-9.622, 1.307, 13.564], [-3.183, 5.21, 13.958], [-0.396, 5.191, 13.987], [-8.286, 5.155, 14.096], [-13.483, 5.178, 14.1], [-5.715, 5.2, 14.07], [-10.952, 5.154, 14.12], [-12.203, 2.432, 14.226], [-1.785, 2.464, 14.238], [-7.027, 2.438, 14.263], [-4.405, 3.455, 14.657], [-14.83, 3.451, 14.663], [-9.614, 3.434, 14.719], [-1.79, 0.094, 15.719], [-6.99, 0.104, 15.858], [-12.236, 0.111, 15.883], [-4.412, 1.113, 16.415], [-14.827, 1.101, 16.404], [-9.62, 1.092, 16.411], [-3.066, 3.909, 16.38], [-0.493, 3.917, 16.388], [-5.716, 3.892, 16.413], [-13.519, 3.896, 16.417], [-10.948, 3.909, 16.439], [-8.283, 3.915, 16.443], [-1.778, 2.112, 16.934], [-7.01, 2.124, 16.987], [-12.228, 2.133, 16.984], [-4.382, 4.375, 18.154], [-9.621, 4.376, 18.191], [-14.854, 4.376, 18.16], [-7.001, 5.385, 18.721], [-12.237, 5.391, 18.736], [-1.776, 5.382, 18.67], [-3.093, 2.609, 18.686], [-8.334, 2.614, 18.728], [-13.565, 2.625, 18.713], [-5.673, 2.626, 18.716], [-10.907, 2.617, 18.728], [-0.461, 2.608, 18.684], [-4.389, 0.862, 19.244], [-9.621, 0.858, 19.271], [-14.848, 0.86, 19.244], [-7.001, 3.093, 20.464], [-12.24, 3.099, 20.466], [-1.779, 3.102, 20.44], [-9.627, 4.117, 21.019], [-14.852, 4.119, 20.998], [-4.386, 4.108, 20.978], [-5.717, 1.324, 20.995], [-10.948, 1.345, 21.017], [-0.489, 1.35, 20.99], [-8.294, 1.344, 21.014], [-13.53, 1.341, 21.001], [-3.062, 1.341, 20.991], [-7.007, 5.12, 21.547], [-12.24, 5.128, 21.556], [-1.774, 5.128, 21.522], [-9.617, 1.839, 22.75], [-14.855, 1.842, 22.737], [-4.392, 1.821, 22.732]]}}, {"contact_face": "(112)", "contact_strains_percent": [5.3, -4.7], "area_angstrom2": 87.0, "formula": "Ge52Hf18Ni36Si88", "electron_barrier_eV": 0.52, "hole_barrier_eV": 0.51, "interface_energy_J_per_m2": 1.23, "k_mesh": [6, 2, 1], "largest_force_eV_per_angstrom": 0.103, "relaxation_settled": true, "thickest_mixed_layer_angstrom": 0.0, "contact_atoms": 90, "contact_atoms_over_3.6_angstrom_from_the_semiconductors": 60, "structure_from_the_learned_potential": {"lattice_angstrom": [[0.0, 5.545, 0.0], [-15.682, 0.0, 0.0], [7.242, 2.492, 39.513]], "species": ["Ni", "Ni", "Ni", "Ni", "Ni", "Ni", "Hf", "Hf", "Hf", "Si", "Si", "Si", "Si", "Si", "Si", "Hf", "Hf", "Hf", "Ni", "Ni", "Ni", "Ni", "Ni", "Ni", "Si", "Si", "Si", "Si", "Si", "Ge", "Ge", "Si", "Ge", "Si", "Ge", "Ge", "Si", "Si", "Ge", "Ge", "Si", "Ge", "Si", "Si", "Si", "Si", "Si", "Ge", "Ge", "Ge", "Ge", "Si", "Si", "Si", "Si", "Ge", "Ge", "Ge", "Ge", "Si", "Si", "Si", "Si", "Ge", "Ge", "Ge", "Ge", "Si", "Si", "Si", "Si", "Ge", "Ge", "Ge", "Ge", "Si", "Si", "Si", "Si", "Ge", "Ge", "Ge", "Ge", "Si", "Si", "Si", "Si", "Ge", "Ge", "Ge", "Ge", "Si", "Si", "Si", "Si", "Ge", "Ge", "Ge", "Ge", "Si", "Si", "Si", "Si", "Ge", "Ge", "Ge", "Ge", "Ge", "Si", "Ge", "Ge", "Ge", "Si", "Si", "Si", "Ge", "Si", "Si", "Si", "Ge", "Si", "Ge", "Ge", "Ge", "Ge", "Si", "Ge", "Si", "Ge", "Si", "Si", "Si", "Si", "Si", "Ni", "Ni", "Ni", "Ni", "Ni", "Ni", "Hf", "Hf", "Hf", "Si", "Si", "Si", "Si", "Si", "Si", "Hf", "Hf", "Hf", "Ni", "Ni", "Ni", "Ni", "Ni", "Ni", "Si", "Si", "Si", "Si", "Si", "Si", "Ni", "Ni", "Ni", "Ni", "Ni", "Ni", "Hf", "Hf", "Hf", "Si", "Si", "Si", "Si", "Si", "Si", "Ni", "Ni", "Ni", "Ni", "Ni", "Ni", "Hf", "Hf", "Hf", "Si", "Si", "Si", "Si", "Si", "Si"], "cartesian_positions_angstrom": [[-5.332, 5.106, -16.303], [-0.118, 2.268, -16.28], [-10.582, 5.056, -16.269], [-5.383, 2.252, -16.293], [-0.155, 5.087, -16.254], [-10.599, 2.176, -16.245], [-2.757, 0.942, -16.268], [-7.954, 0.912, -16.269], [-13.196, 0.823, -16.234], [-8.961, 3.639, -15.732], [-3.766, 3.638, -15.685], [-14.181, 3.655, -15.68], [-0.498, 0.962, -14.504], [-5.71, 0.91, -14.52], [-10.929, 0.771, -14.446], [-6.639, 3.808, -14.237], [-1.491, 3.747, -14.148], [-11.85, 3.53, -14.114], [-9.326, 2.232, -14.021], [-4.041, 5.08, -14.012], [-14.639, 5.005, -13.963], [-14.442, 2.281, -13.904], [-9.212, 4.907, -13.883], [-4.257, 2.45, -13.731], [-2.493, 0.965, -13.338], [-7.692, 0.946, -13.256], [-12.931, 0.686, -13.237], [-5.986, 2.393, -12.057], [-9.84, 3.029, -12.011], [-15.532, 4.044, -11.942], [-3.881, 4.162, -11.911], [-13.612, 2.584, -11.747], [-7.852, 4.355, -11.765], [-2.014, 2.632, -11.705], [-11.916, 4.324, -11.569], [-9.813, 1.533, -9.948], [-15.654, 5.434, -9.89], [-3.941, 5.49, -9.871], [-5.853, 1.403, -9.85], [-1.932, 1.28, -9.758], [-7.857, 0.112, -9.787], [-13.733, 1.331, -9.723], [-11.719, 0.08, -9.646], [-9.783, 2.772, -7.881], [-5.88, 2.797, -7.89], [-1.956, 2.736, -7.838], [-13.732, 2.774, -7.82], [-7.847, 4.195, -7.867], [-3.909, 4.147, -7.873], [-0.008, 4.143, -7.859], [-11.74, 4.14, -7.78], [-11.753, 0.012, -5.858], [-7.834, 0.001, -5.884], [-3.926, -0.006, -5.9], [-0.005, -0.008, -5.893], [-13.724, 1.38, -5.87], [-9.786, 1.394, -5.898], [-5.88, 1.4, -5.91], [-1.962, 1.376, -5.869], [-9.802, 2.772, -3.921], [-5.881, 2.772, -3.921], [-1.96, 2.772, -3.921], [-13.722, 2.772, -3.921], [-11.762, 4.158, -3.921], [-7.841, 4.158, -3.921], [-3.921, 4.158, -3.921], [0.0, 4.158, -3.921], [-7.841, 0.0, -1.96], [-3.921, 0.0, -1.96], [0.0, 0.0, -1.96], [-11.762, 0.0, -1.96], [-9.802, 1.386, -1.96], [-5.881, 1.386, -1.96], [-1.96, 1.386, -1.96], [-13.722, 1.386, -1.96], [-5.881, 2.772, 0.0], [-1.96, 2.772, 0.0], [-13.722, 2.772, 0.0], [-9.802, 2.772, 0.0], [-7.841, 4.158, 0.0], [-3.921, 4.158, 0.0], [0.0, 4.158, 0.0], [-11.762, 4.158, 0.0], [-3.921, 0.0, 1.96], [0.0, 0.0, 1.96], [-11.762, 0.0, 1.96], [-7.841, 0.0, 1.96], [-5.881, 1.386, 1.96], [-1.96, 1.386, 1.96], [-13.722, 1.386, 1.96], [-9.802, 1.386, 1.96], [-1.96, 2.772, 3.921], [-13.722, 2.772, 3.921], [-9.802, 2.772, 3.921], [-5.881, 2.772, 3.921], [-3.921, 4.158, 3.921], [0.0, 4.158, 3.921], [-11.762, 4.158, 3.921], [-7.841, 4.158, 3.921], [0.002, 0.006, 5.873], [-11.767, -0.013, 5.901], [-7.857, -0.006, 5.894], [-3.914, 0.005, 5.869], [-1.953, 1.395, 5.9], [-13.721, 1.392, 5.903], [-9.811, 1.382, 5.885], [-5.886, 1.373, 5.861], [-3.906, 4.153, 7.814], [-5.9, 2.786, 7.789], [-15.686, 4.181, 7.837], [-11.764, 4.128, 7.867], [-7.862, 4.143, 7.859], [-1.952, 2.777, 7.881], [-9.798, 2.728, 7.874], [-13.733, 2.766, 7.893], [-5.93, 1.306, 9.655], [-3.905, 0.076, 9.706], [-0.04, 0.105, 9.748], [-11.783, 5.531, 9.82], [-9.78, 1.277, 9.804], [-7.831, 5.395, 9.91], [-13.718, 1.429, 9.901], [-1.982, 1.515, 9.933], [-4.023, 4.303, 11.657], [-15.623, 4.292, 11.662], [-5.682, 2.529, 11.655], [-11.754, 4.254, 11.837], [-9.731, 2.486, 11.868], [-7.756, 3.91, 11.939], [-13.741, 2.779, 11.963], [-2.129, 2.902, 12.042], [-4.697, 0.802, 13.24], [-9.951, 0.558, 13.324], [-15.13, 0.538, 13.335], [-13.437, 4.584, 13.823], [-3.181, 4.733, 13.895], [-8.427, 2.126, 13.929], [-2.99, 2.024, 13.979], [-8.317, 4.796, 14.019], [-13.598, 1.976, 14.023], [-5.784, 3.52, 14.129], [-0.462, 3.276, 14.166], [-10.993, 3.309, 14.236], [-6.708, 0.716, 14.457], [-1.448, 0.52, 14.499], [-11.938, 0.6, 14.524], [-3.455, 3.387, 15.694], [-13.88, 3.394, 15.729], [-8.674, 3.417, 15.756], [-4.444, 0.67, 16.244], [-9.681, 0.598, 16.293], [-14.888, 0.553, 16.292], [-7.031, 4.87, 16.258], [-1.803, 1.94, 16.263], [-7.056, 1.984, 16.282], [-12.255, 4.802, 16.304], [-1.833, 4.774, 16.286], [-12.294, 1.939, 16.314], [-10.645, 3.366, 16.93], [-5.425, 3.409, 16.874], [-0.181, 3.368, 16.89], [-7.44, 0.631, 18.04], [-2.23, 0.6, 18.021], [-12.671, 0.594, 18.061], [-5.83, 4.74, 18.615], [-0.602, 4.734, 18.608], [-11.035, 4.744, 18.641], [-5.815, 2.045, 18.61], [-0.606, 2.011, 18.604], [-11.05, 2.011, 18.642], [-3.207, 3.366, 18.598], [-13.647, 3.386, 18.611], [-8.418, 3.392, 18.625], [-9.405, 0.615, 19.18], [-4.202, 0.605, 19.154], [-14.656, 0.606, 19.158], [-6.198, 3.381, 20.373], [-0.994, 3.375, 20.35], [-11.422, 3.384, 20.373], [-4.58, 1.944, 20.912], [-15.026, 1.984, 20.883], [-9.796, 1.972, 20.928], [-4.565, 4.79, 20.911], [-15.044, 4.791, 20.889], [-9.793, 4.8, 20.924], [-1.982, 0.593, 20.904], [-12.436, 0.602, 20.923], [-7.189, 0.617, 20.929], [-8.17, 3.382, 21.506], [-2.956, 3.357, 21.49], [-13.407, 3.401, 21.468], [-4.971, 0.579, 22.65], [-15.438, 0.633, 22.593], [-10.23, 0.614, 22.646]]}, "structure_relaxed_in_r2scan": {"lattice_angstrom": [[0.0, 5.545, 0.0], [-15.682, 0.0, 0.0], [7.298, 2.487, 39.502]], "species": ["Ni", "Ni", "Ni", "Ni", "Ni", "Ni", "Hf", "Hf", "Hf", "Si", "Si", "Si", "Si", "Si", "Si", "Hf", "Hf", "Hf", "Ni", "Ni", "Ni", "Ni", "Ni", "Ni", "Si", "Si", "Si", "Si", "Si", "Ge", "Ge", "Si", "Ge", "Si", "Ge", "Ge", "Si", "Si", "Ge", "Ge", "Si", "Ge", "Si", "Si", "Si", "Si", "Si", "Ge", "Ge", "Ge", "Ge", "Si", "Si", "Si", "Si", "Ge", "Ge", "Ge", "Ge", "Si", "Si", "Si", "Si", "Ge", "Ge", "Ge", "Ge", "Si", "Si", "Si", "Si", "Ge", "Ge", "Ge", "Ge", "Si", "Si", "Si", "Si", "Ge", "Ge", "Ge", "Ge", "Si", "Si", "Si", "Si", "Ge", "Ge", "Ge", "Ge", "Si", "Si", "Si", "Si", "Ge", "Ge", "Ge", "Ge", "Si", "Si", "Si", "Si", "Ge", "Ge", "Ge", "Ge", "Ge", "Si", "Ge", "Ge", "Ge", "Si", "Si", "Si", "Ge", "Si", "Si", "Si", "Ge", "Si", "Ge", "Ge", "Ge", "Ge", "Si", "Ge", "Si", "Ge", "Si", "Si", "Si", "Si", "Si", "Ni", "Ni", "Ni", "Ni", "Ni", "Ni", "Hf", "Hf", "Hf", "Si", "Si", "Si", "Si", "Si", "Si", "Hf", "Hf", "Hf", "Ni", "Ni", "Ni", "Ni", "Ni", "Ni", "Si", "Si", "Si", "Si", "Si", "Si", "Ni", "Ni", "Ni", "Ni", "Ni", "Ni", "Hf", "Hf", "Hf", "Si", "Si", "Si", "Si", "Si", "Si", "Ni", "Ni", "Ni", "Ni", "Ni", "Ni", "Hf", "Hf", "Hf", "Si", "Si", "Si", "Si", "Si", "Si"], "cartesian_positions_angstrom": [[-5.311, 5.118, -16.282], [-0.126, 2.263, -16.276], [-10.587, 5.052, -16.264], [-5.41, 2.252, -16.291], [-0.172, 5.074, -16.218], [-10.608, 2.171, -16.214], [-2.753, 0.911, -16.302], [-7.959, 0.917, -16.244], [-13.208, 0.82, -16.235], [-8.962, 3.639, -15.705], [-3.781, 3.599, -15.657], [-14.185, 3.644, -15.667], [-0.517, 0.963, -14.488], [-5.669, 0.959, -14.494], [-10.937, 0.76, -14.428], [-6.609, 3.872, -14.265], [-1.504, 3.743, -14.165], [-11.844, 3.508, -14.127], [-9.307, 2.201, -14.006], [-4.023, 5.083, -14.028], [-14.643, 5.005, -13.946], [-14.424, 2.26, -13.905], [-9.218, 4.879, -13.842], [-4.334, 2.567, -13.538], [-2.522, 1.026, -13.355], [-7.674, 0.89, -13.253], [-12.913, 0.653, -13.21], [-6.116, 2.335, -12.055], [-9.843, 3.03, -12.003], [-15.506, 3.999, -11.944], [-3.742, 4.269, -11.907], [-13.57, 2.555, -11.759], [-7.835, 4.322, -11.752], [-1.99, 2.646, -11.69], [-11.908, 4.313, -11.564], [-9.815, 1.53, -9.957], [-15.651, 5.409, -9.904], [-3.944, 5.52, -9.849], [-5.876, 1.417, -9.834], [-1.922, 1.283, -9.755], [-7.855, 0.09, -9.778], [-13.726, 1.323, -9.722], [-11.721, 0.067, -9.641], [-9.787, 2.769, -7.879], [-5.883, 2.811, -7.874], [-1.948, 2.741, -7.833], [-13.732, 2.773, -7.819], [-7.858, 4.193, -7.852], [-3.907, 4.148, -7.87], [-0.004, 4.144, -7.858], [-11.74, 4.135, -7.777], [-11.755, 0.008, -5.858], [-7.835, 0.002, -5.878], [-3.922, -0.002, -5.898], [-0.003, -0.006, -5.893], [-13.724, 1.381, -5.871], [-9.79, 1.39, -5.898], [-5.881, 1.399, -5.908], [-1.962, 1.378, -5.868], [-9.802, 2.772, -3.921], [-5.881, 2.772, -3.921], [-1.96, 2.772, -3.921], [-13.722, 2.772, -3.921], [-11.762, 4.158, -3.921], [-7.841, 4.158, -3.921], [-3.921, 4.158, -3.921], [0.0, 4.158, -3.921], [-7.841, 0.0, -1.96], [-3.921, 0.0, -1.96], [0.0, 0.0, -1.96], [-11.762, 0.0, -1.96], [-9.802, 1.386, -1.96], [-5.881, 1.386, -1.96], [-1.96, 1.386, -1.96], [-13.722, 1.386, -1.96], [-5.881, 2.772, 0.0], [-1.96, 2.772, 0.0], [-13.722, 2.772, 0.0], [-9.802, 2.772, 0.0], [-7.841, 4.158, 0.0], [-3.921, 4.158, 0.0], [0.0, 4.158, 0.0], [-11.762, 4.158, 0.0], [-3.921, 0.0, 1.96], [0.0, 0.0, 1.96], [-11.762, 0.0, 1.96], [-7.841, 0.0, 1.96], [-5.881, 1.386, 1.96], [-1.96, 1.386, 1.96], [-13.722, 1.386, 1.96], [-9.802, 1.386, 1.96], [-1.96, 2.772, 3.921], [-13.722, 2.772, 3.921], [-9.802, 2.772, 3.921], [-5.881, 2.772, 3.921], [-3.921, 4.158, 3.921], [0.0, 4.158, 3.921], [-11.762, 4.158, 3.921], [-7.841, 4.158, 3.921], [0.004, 0.008, 5.87], [-11.764, -0.01, 5.898], [-7.852, 0.002, 5.89], [-3.913, 0.007, 5.87], [-1.952, 1.398, 5.903], [-13.722, 1.394, 5.906], [-9.81, 1.384, 5.879], [-5.883, 1.379, 5.861], [-3.904, 4.158, 7.816], [-5.899, 2.798, 7.786], [-15.682, 4.197, 7.837], [-11.761, 4.13, 7.861], [-7.856, 4.156, 7.854], [-1.946, 2.793, 7.877], [-9.788, 2.74, 7.855], [-13.729, 2.778, 7.892], [-5.927, 1.316, 9.651], [-3.909, 0.081, 9.705], [-0.026, 0.115, 9.752], [-11.769, 5.535, 9.81], [-9.781, 1.298, 9.789], [-7.83, 5.394, 9.918], [-13.702, 1.444, 9.912], [-1.976, 1.531, 9.934], [-4.037, 4.32, 11.674], [-15.648, 4.265, 11.64], [-5.671, 2.54, 11.644], [-11.698, 4.317, 11.856], [-9.761, 2.494, 11.852], [-7.764, 3.89, 11.95], [-13.752, 2.809, 11.963], [-2.133, 2.909, 12.008], [-4.733, 0.83, 13.227], [-10.001, 0.567, 13.289], [-15.156, 0.467, 13.341], [-13.427, 4.509, 13.752], [-3.228, 4.762, 13.915], [-8.465, 2.128, 13.886], [-2.995, 2.035, 13.945], [-8.354, 4.823, 14.014], [-13.647, 1.958, 14.01], [-5.815, 3.538, 14.143], [-0.469, 3.291, 14.182], [-11.033, 3.222, 14.256], [-6.724, 0.731, 14.445], [-1.46, 0.517, 14.494], [-11.985, 0.563, 14.496], [-3.466, 3.388, 15.68], [-13.883, 3.389, 15.715], [-8.69, 3.402, 15.723], [-4.452, 0.67, 16.246], [-9.686, 0.585, 16.27], [-14.9, 0.558, 16.296], [-7.047, 4.866, 16.226], [-1.806, 1.943, 16.232], [-7.063, 1.991, 16.284], [-12.253, 4.788, 16.286], [-1.848, 4.777, 16.293], [-12.322, 1.91, 16.293], [-10.658, 3.342, 16.922], [-5.436, 3.409, 16.873], [-0.194, 3.38, 16.89], [-7.427, 0.624, 18.024], [-2.222, 0.61, 18.01], [-12.671, 0.577, 18.049], [-5.825, 4.738, 18.607], [-0.604, 4.739, 18.616], [-11.024, 4.742, 18.613], [-5.805, 2.041, 18.607], [-0.6, 2.012, 18.591], [-11.048, 1.99, 18.628], [-3.202, 3.368, 18.594], [-13.643, 3.37, 18.611], [-8.408, 3.382, 18.609], [-9.394, 0.612, 19.173], [-4.195, 0.6, 19.154], [-14.652, 0.601, 19.16], [-6.18, 3.383, 20.366], [-0.971, 3.37, 20.344], [-11.395, 3.377, 20.345], [-4.564, 1.947, 20.911], [-15.001, 1.989, 20.879], [-9.774, 1.963, 20.932], [-4.541, 4.785, 20.915], [-15.021, 4.784, 20.897], [-9.768, 4.786, 20.9], [-1.962, 0.596, 20.911], [-12.409, 0.606, 20.907], [-7.166, 0.604, 20.925], [-8.153, 3.367, 21.513], [-2.935, 3.356, 21.494], [-13.376, 3.399, 21.459], [-4.918, 0.578, 22.645], [-15.388, 0.646, 22.585], [-10.184, 0.587, 22.634]]}}, {"contact_face": "(112)", "contact_strains_percent": [3.8, -3.4], "area_angstrom2": 87.0, "formula": "Ge60Hf18Ni34Si96", "electron_barrier_eV": 0.6, "hole_barrier_eV": 0.43, "interface_energy_J_per_m2": 1.4, "k_mesh": [4, 2, 1], "largest_force_eV_per_angstrom": 0.082, "relaxation_settled": true, "thickest_mixed_layer_angstrom": 0.0, "contact_atoms": 88, "contact_atoms_over_3.6_angstrom_from_the_semiconductors": 62, "structure_from_the_learned_potential": {"lattice_angstrom": [[-7.841, 0.0, 0.0], [-3.921, -11.089, 0.0], [0.996, 0.019, 43.476]], "species": ["Ni", "Hf", "Ni", "Hf", "Ni", "Ni", "Ni", "Ni", "Hf", "Si", "Si", "Si", "Si", "Si", "Si", "Hf", "Hf", "Hf", "Ni", "Ni", "Ni", "Ni", "Ni", "Si", "Si", "Si", "Si", "Si", "Ge", "Ge", "Ge", "Si", "Si", "Ge", "Ge", "Si", "Si", "Ge", "Ge", "Si", "Si", "Ge", "Ge", "Si", "Si", "Ge", "Ge", "Si", "Ge", "Si", "Si", "Ge", "Si", "Si", "Si", "Ge", "Ge", "Ge", "Si", "Si", "Si", "Si", "Ge", "Ge", "Ge", "Ge", "Si", "Si", "Si", "Si", "Ge", "Ge", "Ge", "Ge", "Si", "Si", "Si", "Si", "Ge", "Ge", "Ge", "Ge", "Si", "Si", "Si", "Si", "Ge", "Ge", "Ge", "Ge", "Si", "Si", "Si", "Si", "Ge", "Ge", "Ge", "Ge", "Si", "Si", "Si", "Si", "Ge", "Ge", "Ge", "Ge", "Si", "Si", "Si", "Si", "Ge", "Ge", "Ge", "Ge", "Ge", "Ge", "Si", "Ge", "Ge", "Si", "Si", "Si", "Ge", "Si", "Ge", "Si", "Si", "Ge", "Ge", "Si", "Si", "Ge", "Ge", "Si", "Si", "Ge", "Si", "Ge", "Si", "Ge", "Ge", "Si", "Ge", "Si", "Ge", "Si", "Si", "Si", "Si", "Ni", "Ni", "Ni", "Ni", "Ni", "Hf", "Hf", "Hf", "Si", "Si", "Si", "Si", "Si", "Si", "Hf", "Ni", "Ni", "Ni", "Ni", "Ni", "Hf", "Hf", "Ni", "Si", "Si", "Si", "Si", "Si", "Si", "Ni", "Ni", "Ni", "Hf", "Hf", "Hf", "Ni", "Ni", "Ni", "Si", "Si", "Si", "Si", "Si", "Si", "Ni", "Ni", "Ni", "Hf", "Hf", "Hf", "Ni", "Ni", "Ni", "Si", "Si", "Si", "Si", "Si", "Si"], "cartesian_positions_angstrom": [[-2.026, -1.707, -18.396], [-6.9, -0.833, -18.398], [-9.967, -9.136, -18.267], [-2.99, -4.501, -18.36], [-7.858, -3.497, -18.296], [-5.997, -5.453, -18.26], [-4.044, -7.26, -18.234], [-7.843, -10.911, -18.204], [-7.011, -8.2, -18.213], [-5.65, -3.326, -17.778], [-9.679, -7.023, -17.651], [-5.657, -10.865, -17.39], [-9.267, -10.353, -16.521], [-1.118, -2.509, -16.526], [-5.338, -6.625, -16.462], [-4.05, -1.704, -16.172], [-8.041, -5.316, -16.121], [-4.0, -9.089, -16.025], [-3.162, -6.322, -15.979], [-4.852, -4.451, -15.952], [-7.06, -9.96, -15.908], [-6.806, -2.872, -15.926], [-9.1, -8.228, -15.832], [-2.652, -4.028, -15.609], [-7.064, -0.739, -15.627], [-6.946, -7.772, -15.213], [-4.024, -0.031, -13.957], [-3.982, -5.705, -13.946], [-6.037, -4.109, -13.932], [-9.676, -9.382, -13.768], [-5.967, -9.64, -13.732], [-11.644, -10.794, -13.664], [-7.666, -5.875, -13.56], [-1.892, -4.551, -13.439], [-3.869, -1.389, -11.932], [-5.86, -2.749, -11.933], [-1.881, -2.752, -11.838], [-7.792, -1.312, -11.83], [-4.018, -6.944, -11.828], [-9.84, -8.237, -11.7], [-5.904, -8.402, -11.669], [-7.817, -7.013, -11.526], [-5.87, -4.085, -9.887], [-3.934, -5.504, -9.89], [-3.926, -0.057, -9.879], [-1.953, -4.109, -9.834], [-9.795, -9.721, -9.813], [-7.816, -0.036, -9.788], [-5.872, -9.789, -9.751], [-7.819, -5.475, -9.734], [-5.866, -2.778, -7.863], [-3.916, -6.911, -7.904], [-9.796, -8.312, -7.859], [-5.872, -8.319, -7.845], [-1.972, -2.772, -7.84], [-3.924, -1.38, -7.864], [-7.83, -6.92, -7.817], [-7.832, -1.415, -7.832], [-7.839, -5.538, -5.866], [-3.919, -5.558, -5.902], [-3.921, 0.005, -5.893], [0.005, -0.002, -5.886], [-9.8, -9.694, -5.888], [-5.874, -9.701, -5.881], [-5.871, -4.162, -5.892], [-1.964, -4.163, -5.882], [-5.881, -2.772, -3.921], [-1.96, -2.772, -3.921], [-5.881, -8.317, -3.921], [-9.802, -8.317, -3.921], [-7.841, -6.931, -3.921], [-3.921, -6.931, -3.921], [-3.921, -1.386, -3.921], [-7.841, -1.386, -3.921], [-3.921, 0.0, -1.96], [0.0, 0.0, -1.96], [-3.921, -5.545, -1.96], [-7.841, -5.545, -1.96], [-5.881, -4.158, -1.96], [-1.96, -4.158, -1.96], [-5.881, -9.703, -1.96], [-9.802, -9.703, -1.96], [-5.881, -8.317, 0.0], [-9.802, -8.317, 0.0], [-1.96, -2.772, 0.0], [-5.881, -2.772, 0.0], [-3.921, -1.386, 0.0], [-7.841, -1.386, 0.0], [-3.921, -6.931, 0.0], [-7.841, -6.931, 0.0], [-3.921, -5.545, 1.96], [-7.841, -5.545, 1.96], [0.0, 0.0, 1.96], [-3.921, 0.0, 1.96], [-5.881, -9.703, 1.96], [-9.802, -9.703, 1.96], [-1.96, -4.158, 1.96], [-5.881, -4.158, 1.96], [-1.96, -2.772, 3.921], [-5.881, -2.772, 3.921], [-9.802, -8.317, 3.921], [-5.881, -8.317, 3.921], [-3.921, -6.931, 3.921], [-7.841, -6.931, 3.921], [-7.841, -1.386, 3.921], [-3.921, -1.386, 3.921], [0.0, -0.012, 5.894], [-3.928, -0.003, 5.882], [-7.839, -5.544, 5.885], [-3.93, -5.544, 5.894], [-1.963, -4.167, 5.862], [-5.883, -4.149, 5.896], [-9.806, -9.703, 5.885], [-5.88, -9.712, 5.888], [-7.834, -6.934, 7.846], [-3.928, -1.387, 7.848], [-1.971, -2.784, 7.811], [-3.934, -6.926, 7.868], [-7.846, -1.394, 7.869], [-9.813, -8.296, 7.836], [-5.878, -8.321, 7.851], [-5.885, -2.794, 7.89], [-1.98, -4.23, 9.72], [-7.847, -11.011, 9.759], [-9.826, -9.674, 9.794], [-7.852, 0.011, 9.832], [-7.85, -5.595, 9.843], [-5.876, -9.652, 9.851], [-5.867, -4.2, 9.868], [-3.928, -5.619, 9.894], [-1.991, -2.702, 11.524], [-3.887, -1.287, 11.687], [-7.824, -1.452, 11.74], [-5.789, -2.726, 11.776], [-9.852, -8.4, 11.834], [-7.918, -6.954, 11.852], [-5.934, -8.315, 11.88], [-3.945, -6.962, 11.94], [-7.881, -5.185, 13.499], [-2.131, -3.936, 13.485], [-9.907, -10.043, 13.617], [-3.793, -0.112, 13.82], [-5.791, -3.993, 13.828], [-0.153, -0.338, 13.851], [-5.766, -9.648, 13.869], [-3.767, -5.666, 14.013], [-2.849, -1.896, 15.228], [-7.156, -5.676, 15.612], [-10.561, -8.939, 15.636], [-0.694, -1.436, 15.813], [-3.001, -6.804, 15.908], [-4.927, -5.231, 15.936], [-6.676, -10.802, 15.906], [-6.651, -3.37, 15.973], [-5.796, -0.592, 16.027], [-1.773, -4.364, 16.105], [-5.756, -7.977, 16.169], [-4.468, -3.055, 16.461], [-8.69, -7.186, 16.532], [-4.443, -10.41, 16.519], [-8.073, -9.896, 17.378], [-7.966, -2.663, 17.642], [-4.155, -6.355, 17.777], [-2.792, -1.485, 18.216], [-5.882, -9.863, 18.198], [-5.762, -2.427, 18.236], [-9.787, -6.19, 18.291], [-3.804, -4.227, 18.255], [-7.669, -0.551, 18.259], [-6.818, -5.187, 18.355], [-10.748, -8.852, 18.4], [-7.774, -7.979, 18.4], [-5.458, -0.247, 18.765], [-5.591, -7.738, 18.91], [-1.598, -4.02, 18.821], [-1.168, 0.052, 19.965], [-9.076, -7.346, 20.094], [-5.099, -3.661, 20.011], [-10.734, -10.817, 20.536], [-6.884, -7.132, 20.639], [-2.907, -3.436, 20.563], [-7.808, -9.871, 20.588], [-3.92, -6.188, 20.613], [-7.778, -2.485, 20.525], [-4.861, -8.941, 20.644], [-8.761, -5.22, 20.59], [-4.806, -1.517, 20.513], [-2.625, -1.303, 21.097], [-10.532, -8.705, 21.213], [-6.567, -4.993, 21.155], [-6.114, -0.962, 22.261], [-6.175, -8.362, 22.378], [-2.238, -4.672, 22.318], [-3.943, -0.723, 22.83], [-3.994, -8.147, 22.963], [-7.884, -4.442, 22.882], [-4.918, -10.883, 22.891], [-8.874, -7.182, 22.946], [-4.89, -3.48, 22.861], [-9.83, -9.938, 22.936], [-5.896, -6.229, 22.911], [-1.92, -2.534, 22.837], [-7.572, -2.317, 23.381], [-7.633, -9.717, 23.506], [-3.705, -6.005, 23.463], [-3.215, -1.928, 24.563], [-11.181, -9.418, 24.708], [-7.209, -5.646, 24.647]]}, "structure_relaxed_in_r2scan": {"lattice_angstrom": [[-7.841, 0.0, 0.0], [-3.921, -11.089, 0.0], [1.006, 0.072, 43.486]], "species": ["Ni", "Hf", "Ni", "Hf", "Ni", "Ni", "Ni", "Ni", "Hf", "Si", "Si", "Si", "Si", "Si", "Si", "Hf", "Hf", "Hf", "Ni", "Ni", "Ni", "Ni", "Ni", "Si", "Si", "Si", "Si", "Si", "Ge", "Ge", "Ge", "Si", "Si", "Ge", "Ge", "Si", "Si", "Ge", "Ge", "Si", "Si", "Ge", "Ge", "Si", "Si", "Ge", "Ge", "Si", "Ge", "Si", "Si", "Ge", "Si", "Si", "Si", "Ge", "Ge", "Ge", "Si", "Si", "Si", "Si", "Ge", "Ge", "Ge", "Ge", "Si", "Si", "Si", "Si", "Ge", "Ge", "Ge", "Ge", "Si", "Si", "Si", "Si", "Ge", "Ge", "Ge", "Ge", "Si", "Si", "Si", "Si", "Ge", "Ge", "Ge", "Ge", "Si", "Si", "Si", "Si", "Ge", "Ge", "Ge", "Ge", "Si", "Si", "Si", "Si", "Ge", "Ge", "Ge", "Ge", "Si", "Si", "Si", "Si", "Ge", "Ge", "Ge", "Ge", "Ge", "Ge", "Si", "Ge", "Ge", "Si", "Si", "Si", "Ge", "Si", "Ge", "Si", "Si", "Ge", "Ge", "Si", "Si", "Ge", "Ge", "Si", "Si", "Ge", "Si", "Ge", "Si", "Ge", "Ge", "Si", "Ge", "Si", "Ge", "Si", "Si", "Si", "Si", "Ni", "Ni", "Ni", "Ni", "Ni", "Hf", "Hf", "Hf", "Si", "Si", "Si", "Si", "Si", "Si", "Hf", "Ni", "Ni", "Ni", "Ni", "Ni", "Hf", "Hf", "Ni", "Si", "Si", "Si", "Si", "Si", "Si", "Ni", "Ni", "Ni", "Hf", "Hf", "Hf", "Ni", "Ni", "Ni", "Si", "Si", "Si", "Si", "Si", "Si", "Ni", "Ni", "Ni", "Hf", "Hf", "Hf", "Ni", "Ni", "Ni", "Si", "Si", "Si", "Si", "Si", "Si"], "cartesian_positions_angstrom": [[-2.028, -1.714, -18.391], [-6.921, -0.843, -18.385], [-9.962, -9.137, -18.272], [-3.004, -4.494, -18.337], [-7.866, -3.513, -18.296], [-6.021, -5.49, -18.24], [-4.063, -7.277, -18.214], [-7.843, -10.928, -18.19], [-7.053, -8.223, -18.178], [-5.656, -3.355, -17.8], [-9.697, -7.031, -17.648], [-5.664, -10.852, -17.398], [-9.261, -10.342, -16.538], [-1.115, -2.507, -16.532], [-5.334, -6.641, -16.44], [-4.101, -1.703, -16.182], [-8.06, -5.31, -16.133], [-3.946, -9.108, -16.031], [-3.154, -6.32, -15.963], [-4.837, -4.456, -15.957], [-7.066, -9.962, -15.888], [-6.802, -2.866, -15.952], [-9.1, -8.225, -15.821], [-2.658, -3.996, -15.591], [-6.981, -0.741, -15.585], [-6.944, -7.773, -15.204], [-4.073, -0.04, -13.962], [-3.977, -5.693, -13.927], [-6.04, -4.091, -13.945], [-9.678, -9.362, -13.755], [-5.995, -9.644, -13.721], [-11.649, -10.782, -13.653], [-7.644, -5.87, -13.547], [-1.878, -4.568, -13.44], [-3.88, -1.388, -11.927], [-5.867, -2.756, -11.918], [-1.886, -2.753, -11.842], [-7.796, -1.31, -11.823], [-4.026, -6.934, -11.821], [-9.844, -8.227, -11.69], [-5.901, -8.408, -11.662], [-7.812, -7.015, -11.517], [-5.876, -4.082, -9.873], [-3.939, -5.5, -9.878], [-3.926, -0.054, -9.872], [-1.957, -4.107, -9.834], [-9.798, -9.714, -9.81], [-7.819, -0.03, -9.785], [-5.874, -9.786, -9.743], [-7.822, -5.47, -9.731], [-5.869, -2.772, -7.856], [-3.918, -6.912, -7.899], [-9.795, -8.311, -7.857], [-5.876, -8.317, -7.843], [-1.971, -2.768, -7.842], [-3.927, -1.378, -7.86], [-7.833, -6.916, -7.818], [-7.832, -1.409, -7.831], [-7.838, -5.538, -5.866], [-3.918, -5.557, -5.9], [-3.92, 0.008, -5.892], [0.004, 0.001, -5.884], [-9.802, -9.692, -5.887], [-5.875, -9.697, -5.88], [-5.871, -4.162, -5.891], [-1.965, -4.16, -5.884], [-5.881, -2.772, -3.921], [-1.96, -2.772, -3.921], [-5.881, -8.317, -3.921], [-9.802, -8.317, -3.921], [-7.841, -6.931, -3.921], [-3.921, -6.931, -3.921], [-3.921, -1.386, -3.921], [-7.841, -1.386, -3.921], [-3.921, 0.0, -1.96], [0.0, 0.0, -1.96], [-3.921, -5.545, -1.96], [-7.841, -5.545, -1.96], [-5.881, -4.158, -1.96], [-1.96, -4.158, -1.96], [-5.881, -9.703, -1.96], [-9.802, -9.703, -1.96], [-5.881, -8.317, 0.0], [-9.802, -8.317, 0.0], [-1.96, -2.772, 0.0], [-5.881, -2.772, 0.0], [-3.921, -1.386, 0.0], [-7.841, -1.386, 0.0], [-3.921, -6.931, 0.0], [-7.841, -6.931, 0.0], [-3.921, -5.545, 1.96], [-7.841, -5.545, 1.96], [0.0, 0.0, 1.96], [-3.921, 0.0, 1.96], [-5.881, -9.703, 1.96], [-9.802, -9.703, 1.96], [-1.96, -4.158, 1.96], [-5.881, -4.158, 1.96], [-1.96, -2.772, 3.921], [-5.881, -2.772, 3.921], [-9.802, -8.317, 3.921], [-5.881, -8.317, 3.921], [-3.921, -6.931, 3.921], [-7.841, -6.931, 3.921], [-7.841, -1.386, 3.921], [-3.921, -1.386, 3.921], [0.001, -0.012, 5.89], [-3.928, -0.006, 5.881], [-7.838, -5.545, 5.885], [-3.93, -5.541, 5.892], [-1.964, -4.165, 5.862], [-5.885, -4.148, 5.895], [-9.807, -9.703, 5.885], [-5.882, -9.712, 5.888], [-7.834, -6.936, 7.846], [-3.929, -1.388, 7.845], [-1.971, -2.786, 7.811], [-3.934, -6.928, 7.861], [-7.849, -1.395, 7.863], [-9.815, -8.297, 7.834], [-5.876, -8.322, 7.85], [-5.885, -2.794, 7.889], [-1.983, -4.231, 9.719], [-7.848, -11.011, 9.749], [-9.829, -9.68, 9.785], [-7.851, 0.002, 9.823], [-7.853, -5.594, 9.839], [-5.876, -9.653, 9.849], [-5.867, -4.204, 9.868], [-3.924, -5.618, 9.884], [-1.997, -2.703, 11.52], [-3.89, -1.278, 11.682], [-7.826, -1.462, 11.732], [-5.784, -2.729, 11.772], [-9.849, -8.409, 11.823], [-7.924, -6.956, 11.847], [-5.926, -8.307, 11.875], [-3.933, -6.95, 11.939], [-7.895, -5.176, 13.486], [-2.153, -3.929, 13.487], [-9.891, -10.068, 13.616], [-3.772, -0.109, 13.801], [-5.793, -4.015, 13.814], [-0.149, -0.35, 13.83], [-5.746, -9.644, 13.874], [-3.764, -5.675, 14.027], [-2.872, -1.903, 15.21], [-7.15, -5.717, 15.587], [-10.636, -8.959, 15.6], [-0.698, -1.447, 15.792], [-3.008, -6.83, 15.923], [-4.948, -5.247, 15.942], [-6.676, -10.812, 15.897], [-6.668, -3.395, 15.962], [-5.844, -0.593, 16.033], [-1.764, -4.382, 16.121], [-5.707, -7.993, 16.18], [-4.479, -3.058, 16.437], [-8.698, -7.197, 16.537], [-4.456, -10.435, 16.535], [-8.067, -9.931, 17.404], [-7.961, -2.667, 17.632], [-4.147, -6.345, 17.791], [-2.764, -1.473, 18.179], [-5.881, -9.859, 18.192], [-5.754, -2.431, 18.209], [-9.785, -6.188, 18.293], [-3.79, -4.211, 18.234], [-7.688, -0.565, 18.263], [-6.816, -5.206, 18.33], [-10.724, -8.86, 18.389], [-7.778, -7.984, 18.395], [-5.48, -0.26, 18.771], [-5.584, -7.746, 18.919], [-1.594, -4.018, 18.819], [-1.171, 0.08, 19.974], [-9.074, -7.344, 20.094], [-5.106, -3.663, 19.992], [-10.74, -10.81, 20.524], [-6.888, -7.13, 20.642], [-2.904, -3.434, 20.55], [-7.785, -9.885, 20.583], [-3.913, -6.176, 20.634], [-7.758, -2.476, 20.539], [-4.851, -8.914, 20.672], [-8.765, -5.21, 20.598], [-4.805, -1.518, 20.495], [-2.622, -1.303, 21.088], [-10.528, -8.709, 21.224], [-6.568, -4.995, 21.15], [-6.118, -0.929, 22.257], [-6.183, -8.335, 22.392], [-2.239, -4.64, 22.33], [-3.954, -0.722, 22.803], [-4.0, -8.123, 22.985], [-7.883, -4.422, 22.881], [-4.94, -10.842, 22.897], [-8.888, -7.16, 22.94], [-4.89, -3.458, 22.848], [-9.825, -9.918, 22.956], [-5.902, -6.202, 22.929], [-1.915, -2.505, 22.84], [-7.573, -2.289, 23.391], [-7.632, -9.718, 23.507], [-3.701, -5.975, 23.487], [-3.217, -1.878, 24.56], [-11.163, -9.376, 24.712], [-7.211, -5.61, 24.658]]}}, {"contact_face": "(001)", "contact_strains_percent": [5.3, -0.7], "area_angstrom2": 87.0, "formula": "Ge51Hf18Ni44Si90", "electron_barrier_eV": 0.72, "hole_barrier_eV": 0.31, "interface_energy_J_per_m2": 1.38, "k_mesh": [6, 2, 1], "largest_force_eV_per_angstrom": 0.059, "relaxation_settled": true, "thickest_mixed_layer_angstrom": 0.2, "contact_atoms": 98, "contact_atoms_over_3.6_angstrom_from_the_semiconductors": 61, "structure_from_the_learned_potential": {"lattice_angstrom": [[0.0, 5.545, 0.0], [-15.682, 0.0, 0.0], [-6.669, -2.643, 40.791]], "species": ["Hf", "Hf", "Hf", "Hf", "Hf", "Hf", "Si", "Si", "Si", "Si", "Si", "Si", "Ni", "Ni", "Ni", "Ni", "Ni", "Ni", "Ni", "Ni", "Ni", "Ni", "Ni", "Ni", "Si", "Si", "Ge", "Si", "Si", "Si", "Ge", "Ge", "Ge", "Ge", "Si", "Si", "Si", "Si", "Ge", "Ge", "Si", "Si", "Ge", "Ge", "Ge", "Si", "Si", "Ge", "Si", "Si", "Si", "Si", "Ge", "Ge", "Ge", "Ge", "Si", "Si", "Si", "Si", "Ge", "Ge", "Ge", "Ge", "Si", "Si", "Si", "Si", "Ge", "Ge", "Ge", "Ge", "Si", "Si", "Si", "Si", "Ge", "Ge", "Ge", "Ge", "Si", "Si", "Si", "Si", "Ge", "Ge", "Ge", "Ge", "Si", "Si", "Si", "Si", "Ge", "Ge", "Ge", "Ge", "Si", "Si", "Si", "Si", "Ge", "Ge", "Ge", "Ge", "Ge", "Ge", "Ge", "Si", "Si", "Si", "Ge", "Si", "Si", "Si", "Ge", "Si", "Ge", "Ge", "Si", "Ge", "Ge", "Ge", "Si", "Ge", "Si", "Si", "Ge", "Si", "Ni", "Ni", "Si", "Ni", "Ni", "Ni", "Ni", "Ni", "Ni", "Si", "Si", "Si", "Si", "Si", "Si", "Hf", "Hf", "Hf", "Hf", "Hf", "Hf", "Si", "Si", "Si", "Si", "Si", "Si", "Ni", "Ni", "Ni", "Ni", "Ni", "Ni", "Ni", "Ni", "Ni", "Ni", "Ni", "Ni", "Si", "Si", "Si", "Si", "Si", "Si", "Hf", "Hf", "Hf", "Hf", "Hf", "Hf", "Si", "Si", "Si", "Si", "Si", "Si", "Ni", "Ni", "Ni", "Ni", "Ni", "Ni", "Ni", "Ni", "Ni", "Ni", "Ni", "Ni", "Si", "Si", "Si", "Si", "Si", "Si"], "cartesian_positions_angstrom": [[-15.648, 4.799, -15.868], [-2.585, 2.039, -15.836], [-13.033, 2.031, -15.838], [-10.428, 4.805, -15.799], [-5.196, 4.81, -15.788], [-7.813, 2.039, -15.754], [-15.655, 2.041, -14.698], [-10.403, 2.046, -14.661], [-5.22, 2.057, -14.646], [-2.589, 4.795, -14.64], [-13.037, 4.788, -14.652], [-7.809, 4.816, -14.61], [-14.375, 0.633, -13.545], [-1.26, 0.646, -13.537], [-1.264, 3.408, -13.488], [-14.37, 3.41, -13.491], [-11.803, 0.72, -13.459], [-3.831, 0.714, -13.438], [-11.819, 3.327, -13.412], [-9.198, 0.606, -13.396], [-6.409, 0.6, -13.379], [-3.823, 3.365, -13.374], [-9.182, 3.47, -13.353], [-6.418, 3.496, -13.33], [-13.23, 2.008, -12.146], [-2.409, 2.021, -12.134], [-15.657, 4.776, -12.108], [-4.911, 4.822, -12.039], [-10.384, 2.047, -12.011], [-5.236, 2.063, -11.992], [-10.776, 4.789, -11.948], [-7.809, 4.78, -11.866], [-2.071, 1.267, -9.874], [-13.613, 1.29, -9.871], [-4.079, 5.404, -9.83], [-15.678, 5.558, -9.851], [-7.83, 0.207, -9.726], [-11.615, 5.452, -9.733], [-5.8, 1.49, -9.7], [-9.854, 1.5, -9.697], [-1.985, 2.711, -7.924], [-13.7, 2.718, -7.913], [0.0, 4.094, -7.934], [-7.829, 4.248, -7.834], [-3.908, 4.131, -7.822], [-5.887, 2.848, -7.779], [-9.776, 2.855, -7.774], [-11.766, 4.122, -7.782], [-11.775, 0.02, -5.869], [-7.836, 0.024, -5.851], [-3.903, 0.011, -5.886], [-0.002, -0.051, -5.931], [-13.744, 1.382, -5.903], [-9.794, 1.392, -5.872], [-5.874, 1.392, -5.872], [-1.938, 1.384, -5.905], [-9.802, 2.772, -3.921], [-5.881, 2.772, -3.921], [-1.96, 2.772, -3.921], [-13.722, 2.772, -3.921], [-11.762, 4.158, -3.921], [-7.841, 4.158, -3.921], [-3.921, 4.158, -3.921], [0.0, 4.158, -3.921], [-7.841, 0.0, -1.96], [-3.921, 0.0, -1.96], [0.0, 0.0, -1.96], [-11.762, 0.0, -1.96], [-9.802, 1.386, -1.96], [-5.881, 1.386, -1.96], [-1.96, 1.386, -1.96], [-13.722, 1.386, -1.96], [-5.881, 2.772, 0.0], [-1.96, 2.772, 0.0], [-13.722, 2.772, 0.0], [-9.802, 2.772, 0.0], [-7.841, 4.158, 0.0], [-3.921, 4.158, 0.0], [0.0, 4.158, 0.0], [-11.762, 4.158, 0.0], [-3.921, 0.0, 1.96], [0.0, 0.0, 1.96], [-11.762, 0.0, 1.96], [-7.841, 0.0, 1.96], [-5.881, 1.386, 1.96], [-1.96, 1.386, 1.96], [-13.722, 1.386, 1.96], [-9.802, 1.386, 1.96], [-1.96, 2.772, 3.921], [-13.722, 2.772, 3.921], [-9.802, 2.772, 3.921], [-5.881, 2.772, 3.921], [-3.921, 4.158, 3.921], [0.0, 4.158, 3.921], [-11.762, 4.158, 3.921], [-7.841, 4.158, 3.921], [-0.02, 0.024, 5.858], [-11.762, -0.011, 5.876], [-7.825, 0.02, 5.869], [-3.931, -0.031, 5.927], [-1.997, 1.392, 5.9], [-13.714, 1.379, 5.874], [-9.805, 1.377, 5.87], [-5.856, 1.403, 5.922], [-0.026, 4.102, 7.743], [-7.833, 4.124, 7.781], [-11.756, 4.166, 7.85], [-13.731, 2.786, 7.816], [-9.795, 2.775, 7.816], [-1.985, 2.762, 7.888], [-3.929, 4.194, 7.971], [-5.876, 2.78, 7.926], [-0.017, 5.42, 9.693], [-11.764, 0.118, 9.737], [-13.808, 1.349, 9.718], [-7.808, 5.463, 9.73], [-9.726, 1.385, 9.75], [-1.876, 1.39, 9.861], [-3.925, 0.146, 9.919], [-5.965, 1.413, 9.914], [-11.851, 4.583, 11.832], [-15.59, 4.318, 11.852], [-9.272, 2.443, 11.885], [-7.649, 4.46, 11.938], [-14.271, 2.088, 11.963], [-1.26, 2.178, 12.09], [-3.989, 4.929, 12.18], [-6.732, 2.089, 12.181], [-9.862, 4.291, 13.151], [-13.597, 3.895, 13.202], [-10.676, 0.924, 13.26], [-15.596, 0.648, 13.297], [-5.507, 3.59, 13.26], [-8.215, 0.787, 13.335], [-2.749, 3.411, 13.376], [-2.524, 0.764, 13.428], [-12.985, 0.858, 13.487], [-4.245, 1.951, 14.195], [-1.236, 4.721, 14.386], [-6.645, 5.105, 14.399], [-11.833, 4.688, 14.487], [-14.494, 2.257, 14.495], [-9.278, 2.491, 14.48], [-4.032, 4.919, 15.519], [-6.686, 2.198, 15.582], [-1.396, 2.098, 15.608], [-11.879, 2.087, 15.716], [-14.448, 4.952, 15.713], [-9.243, 5.02, 15.743], [-9.252, 2.212, 16.78], [-6.63, 4.95, 16.706], [-14.488, 2.178, 16.802], [-11.848, 4.926, 16.794], [-4.047, 2.15, 16.587], [-1.422, 4.91, 16.708], [-10.546, 0.801, 17.976], [-7.924, 3.583, 17.964], [-0.129, 0.755, 17.941], [-13.176, 3.557, 17.992], [-5.319, 0.799, 17.905], [-2.745, 3.517, 17.878], [-10.549, 3.561, 18.008], [-7.925, 0.793, 17.937], [-0.126, 3.56, 17.976], [-13.17, 0.779, 17.976], [-5.32, 3.54, 17.875], [-2.74, 0.79, 17.876], [-11.869, 2.168, 19.178], [-9.234, 4.961, 19.162], [-1.437, 2.153, 19.125], [-14.493, 4.944, 19.166], [-6.616, 2.177, 19.127], [-4.022, 4.931, 19.098], [-14.491, 2.16, 20.302], [-11.869, 4.943, 20.319], [-4.021, 2.163, 20.269], [-1.42, 4.931, 20.278], [-9.246, 2.171, 20.306], [-6.626, 4.942, 20.283], [-11.876, 2.172, 21.469], [-9.252, 4.943, 21.453], [-1.417, 2.164, 21.424], [-14.493, 4.938, 21.46], [-6.628, 2.17, 21.423], [-4.016, 4.934, 21.402], [-13.188, 0.784, 22.663], [-10.568, 3.562, 22.657], [-2.711, 0.768, 22.626], [-0.109, 3.536, 22.654], [-7.943, 0.796, 22.627], [-5.314, 3.548, 22.619], [-13.187, 3.555, 22.67], [-10.568, 0.779, 22.653], [-2.711, 3.557, 22.632], [-0.107, 0.795, 22.653], [-7.944, 3.542, 22.628], [-5.315, 0.781, 22.61], [-14.483, 2.166, 23.878], [-11.88, 4.947, 23.855], [-4.01, 2.159, 23.836], [-1.401, 4.941, 23.838], [-9.26, 2.167, 23.849], [-6.632, 4.941, 23.803]]}, "structure_relaxed_in_r2scan": {"lattice_angstrom": [[0.0, 5.545, 0.0], [-15.682, 0.0, 0.0], [-6.676, -2.641, 40.781]], "species": ["Hf", "Hf", "Hf", "Hf", "Hf", "Hf", "Si", "Si", "Si", "Si", "Si", "Si", "Ni", "Ni", "Ni", "Ni", "Ni", "Ni", "Ni", "Ni", "Ni", "Ni", "Ni", "Ni", "Si", "Si", "Ge", "Si", "Si", "Si", "Ge", "Ge", "Ge", "Ge", "Si", "Si", "Si", "Si", "Ge", "Ge", "Si", "Si", "Ge", "Ge", "Ge", "Si", "Si", "Ge", "Si", "Si", "Si", "Si", "Ge", "Ge", "Ge", "Ge", "Si", "Si", "Si", "Si", "Ge", "Ge", "Ge", "Ge", "Si", "Si", "Si", "Si", "Ge", "Ge", "Ge", "Ge", "Si", "Si", "Si", "Si", "Ge", "Ge", "Ge", "Ge", "Si", "Si", "Si", "Si", "Ge", "Ge", "Ge", "Ge", "Si", "Si", "Si", "Si", "Ge", "Ge", "Ge", "Ge", "Si", "Si", "Si", "Si", "Ge", "Ge", "Ge", "Ge", "Ge", "Ge", "Ge", "Si", "Si", "Si", "Ge", "Si", "Si", "Si", "Ge", "Si", "Ge", "Ge", "Si", "Ge", "Ge", "Ge", "Si", "Ge", "Si", "Si", "Ge", "Si", "Ni", "Ni", "Si", "Ni", "Ni", "Ni", "Ni", "Ni", "Ni", "Si", "Si", "Si", "Si", "Si", "Si", "Hf", "Hf", "Hf", "Hf", "Hf", "Hf", "Si", "Si", "Si", "Si", "Si", "Si", "Ni", "Ni", "Ni", "Ni", "Ni", "Ni", "Ni", "Ni", "Ni", "Ni", "Ni", "Ni", "Si", "Si", "Si", "Si", "Si", "Si", "Hf", "Hf", "Hf", "Hf", "Hf", "Hf", "Si", "Si", "Si", "Si", "Si", "Si", "Ni", "Ni", "Ni", "Ni", "Ni", "Ni", "Ni", "Ni", "Ni", "Ni", "Ni", "Ni", "Si", "Si", "Si", "Si", "Si", "Si"], "cartesian_positions_angstrom": [[-15.649, 4.789, -15.871], [-2.584, 2.054, -15.828], [-13.034, 2.044, -15.836], [-10.42, 4.81, -15.786], [-5.201, 4.808, -15.775], [-7.808, 2.043, -15.755], [-15.65, 2.044, -14.745], [-10.408, 2.042, -14.665], [-5.207, 2.055, -14.653], [-2.582, 4.808, -14.65], [-13.032, 4.796, -14.666], [-7.813, 4.822, -14.607], [-14.38, 0.649, -13.526], [-1.244, 0.667, -13.518], [-1.254, 3.398, -13.473], [-14.374, 3.403, -13.472], [-11.816, 0.728, -13.438], [-3.814, 0.726, -13.416], [-11.831, 3.322, -13.424], [-9.229, 0.585, -13.378], [-6.38, 0.583, -13.366], [-3.809, 3.363, -13.383], [-9.214, 3.493, -13.338], [-6.384, 3.523, -13.321], [-13.194, 2.026, -12.123], [-2.439, 2.042, -12.111], [-15.658, 4.761, -12.076], [-4.876, 4.816, -12.027], [-10.41, 2.055, -11.999], [-5.221, 2.07, -11.985], [-10.809, 4.778, -11.941], [-7.805, 4.785, -11.888], [-2.084, 1.282, -9.853], [-13.606, 1.306, -9.853], [-4.077, 5.403, -9.808], [-15.68, 5.563, -9.831], [-7.83, 0.195, -9.722], [-11.617, 5.452, -9.716], [-5.801, 1.489, -9.702], [-9.859, 1.498, -9.7], [-1.989, 2.716, -7.902], [-13.699, 2.722, -7.894], [-0.003, 4.098, -7.921], [-7.831, 4.246, -7.828], [-3.916, 4.129, -7.81], [-5.89, 2.842, -7.773], [-9.774, 2.85, -7.77], [-11.763, 4.117, -7.775], [-11.773, 0.019, -5.87], [-7.836, 0.022, -5.848], [-3.905, 0.013, -5.883], [-0.003, -0.049, -5.923], [-13.745, 1.379, -5.898], [-9.791, 1.39, -5.87], [-5.881, 1.39, -5.869], [-1.94, 1.382, -5.899], [-9.802, 2.772, -3.921], [-5.881, 2.772, -3.921], [-1.96, 2.772, -3.921], [-13.722, 2.772, -3.921], [-11.762, 4.158, -3.921], [-7.841, 4.158, -3.921], [-3.921, 4.158, -3.921], [0.0, 4.158, -3.921], [-7.841, 0.0, -1.96], [-3.921, 0.0, -1.96], [0.0, 0.0, -1.96], [-11.762, 0.0, -1.96], [-9.802, 1.386, -1.96], [-5.881, 1.386, -1.96], [-1.96, 1.386, -1.96], [-13.722, 1.386, -1.96], [-5.881, 2.772, 0.0], [-1.96, 2.772, 0.0], [-13.722, 2.772, 0.0], [-9.802, 2.772, 0.0], [-7.841, 4.158, 0.0], [-3.921, 4.158, 0.0], [0.0, 4.158, 0.0], [-11.762, 4.158, 0.0], [-3.921, 0.0, 1.96], [0.0, 0.0, 1.96], [-11.762, 0.0, 1.96], [-7.841, 0.0, 1.96], [-5.881, 1.386, 1.96], [-1.96, 1.386, 1.96], [-13.722, 1.386, 1.96], [-9.802, 1.386, 1.96], [-1.96, 2.772, 3.921], [-13.722, 2.772, 3.921], [-9.802, 2.772, 3.921], [-5.881, 2.772, 3.921], [-3.921, 4.158, 3.921], [0.0, 4.158, 3.921], [-11.762, 4.158, 3.921], [-7.841, 4.158, 3.921], [-0.012, 0.021, 5.859], [-11.756, -0.015, 5.878], [-7.825, 0.019, 5.873], [-3.925, -0.026, 5.918], [-1.991, 1.388, 5.89], [-13.708, 1.375, 5.871], [-9.804, 1.377, 5.873], [-5.856, 1.402, 5.919], [-0.013, 4.098, 7.736], [-7.832, 4.123, 7.783], [-11.753, 4.157, 7.852], [-13.726, 2.778, 7.812], [-9.788, 2.771, 7.824], [-1.968, 2.758, 7.866], [-3.917, 4.188, 7.95], [-5.872, 2.786, 7.908], [-0.004, 5.409, 9.68], [-11.763, 0.108, 9.741], [-13.813, 1.352, 9.719], [-7.793, 5.463, 9.729], [-9.716, 1.382, 9.766], [-1.856, 1.387, 9.827], [-3.917, 0.14, 9.88], [-5.963, 1.432, 9.898], [-11.818, 4.569, 11.846], [-15.584, 4.353, 11.874], [-9.251, 2.444, 11.899], [-7.62, 4.49, 11.947], [-14.33, 2.082, 11.959], [-1.234, 2.177, 12.044], [-3.983, 4.904, 12.157], [-6.761, 2.111, 12.158], [-9.856, 4.261, 13.153], [-13.568, 3.851, 13.19], [-10.667, 0.906, 13.307], [-15.634, 0.677, 13.298], [-5.498, 3.59, 13.254], [-8.218, 0.802, 13.328], [-2.696, 3.398, 13.343], [-2.56, 0.778, 13.388], [-12.985, 0.832, 13.442], [-4.231, 1.989, 14.238], [-1.281, 4.775, 14.415], [-6.647, 5.105, 14.383], [-11.841, 4.665, 14.471], [-14.477, 2.236, 14.5], [-9.282, 2.483, 14.481], [-4.045, 4.934, 15.468], [-6.675, 2.154, 15.583], [-1.38, 2.132, 15.604], [-11.883, 2.101, 15.748], [-14.459, 4.935, 15.686], [-9.257, 5.021, 15.729], [-9.251, 2.227, 16.786], [-6.638, 4.948, 16.706], [-14.494, 2.179, 16.8], [-11.856, 4.908, 16.784], [-4.042, 2.158, 16.61], [-1.432, 4.911, 16.731], [-10.554, 0.794, 17.966], [-7.926, 3.59, 17.979], [-0.131, 0.754, 17.926], [-13.182, 3.554, 17.994], [-5.323, 0.8, 17.908], [-2.747, 3.517, 17.878], [-10.558, 3.562, 18.012], [-7.934, 0.794, 17.926], [-0.129, 3.56, 17.982], [-13.173, 0.771, 17.952], [-5.32, 3.544, 17.856], [-2.748, 0.796, 17.868], [-11.875, 2.16, 19.167], [-9.243, 4.963, 19.161], [-1.439, 2.15, 19.113], [-14.492, 4.946, 19.157], [-6.618, 2.18, 19.112], [-4.026, 4.931, 19.09], [-14.487, 2.153, 20.305], [-11.874, 4.959, 20.311], [-4.024, 2.178, 20.272], [-1.411, 4.937, 20.277], [-9.26, 2.175, 20.281], [-6.637, 4.956, 20.279], [-11.877, 2.175, 21.46], [-9.254, 4.949, 21.455], [-1.42, 2.166, 21.417], [-14.492, 4.943, 21.454], [-6.632, 2.18, 21.411], [-4.017, 4.938, 21.395], [-13.196, 0.794, 22.663], [-10.576, 3.567, 22.643], [-2.712, 0.771, 22.615], [-0.108, 3.539, 22.646], [-7.947, 0.81, 22.614], [-5.311, 3.548, 22.604], [-13.192, 3.552, 22.664], [-10.573, 0.783, 22.647], [-2.712, 3.563, 22.617], [-0.107, 0.802, 22.65], [-7.947, 3.544, 22.614], [-5.316, 0.795, 22.585], [-14.489, 2.173, 23.879], [-11.884, 4.948, 23.842], [-4.01, 2.164, 23.817], [-1.407, 4.941, 23.828], [-9.266, 2.178, 23.831], [-6.63, 4.945, 23.758]]}}], "notes_on_the_results": {"notes": ["the search could add or remove atoms at the chemical potentials given, as if from a reservoir, and the interface energy includes what that gained; had the two crystals been their only source, with pure elements left over, the same cells would give 1.56 J/m², or less if those elements reacted in turn"]}, "run_times": ["structure search with the learned potential PET-MAD, 6 runs (183 to 216 atoms): 830 to 1,463 s each on 16 vCPUs (AMD EPYC).", "r²SCAN relaxation in our DFT code, 4 runs (194 to 208 atoms): 277 to 365 s each on 16 vCPUs (AMD EPYC, Intel Xeon).", "r²SCAN single point in our DFT code (194 atoms): 1,521 s on 60 vCPUs (Intel Xeon).", "r²SCAN single point in our DFT code, 3 runs (194 to 208 atoms): 182 to 528 s each on 60 vCPUs (AMD EPYC, Intel Xeon)."]}